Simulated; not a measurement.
{"formula": "La3MoN5", "space_group": "I4/mcm", "property": "Seebeck coefficient against doping and temperature", "of": {"carriers": "electrons"}, "method": {"name": "Boltzmann equation at a constant relaxation time, on HSE06's bands with spin–orbit coupling, as our own script fitted them to its levels and r²SCAN's", "program": "The DFT code and BoltzTraP2 26.3.1", "known_error": "In our tests on 16 doped crystals with gaps under 1 eV in r²SCAN, it missed 66 measured coefficients by 20 μV/K in the median, and nine in ten by under 70."}, "notes": ["BoltzTraP2 interpolated the bands from 216 k-points that symmetry leaves distinct, and misses further points near the edges by about 1 meV.", "Each mass is that of one parabolic band with as many electrons and the same conductivity or Seebeck coefficient.", "The values without an axis are for grains of all orientations side by side.", "While one sign of carrier conducts, the coefficient depends on how the relaxation time changes with energy, and not on its length. The second set of values has scattering in proportion to the density of states, which in doped crystals missed measurements by more, nearly always falling short, and sometimes had the wrong sign.", "The highest power factor is sought among the dopings of 10¹⁷ to 10²¹ per cm³ that give the coefficient the carriers' own sign, and leave the Fermi level within 0.5 eV of the gap.", "Doping only moves the Fermi level in the static crystal's bands, which is crude at 10²¹ per cm³. Phonon drag and polarons are left out, and whether the crystal can be so doped or so heated isn't calculated."], "caution": "Some of these results are doubtful; see the notes after them.", "values": {"net_doping_per_cm3": [1e+18, 1e+19, 1e+20, 1e+21], "seebeck_coefficient_microvolt_per_K": {"300 K": [-583, -387, -205, -74], "600 K": [-691, -493, -299, -127], "900 K": [-736, -542, -345, -157]}, "seebeck_coefficient_with_scattering_by_density_of_states_microvolt_per_K": {"300 K": [-498, -302, -130, -26], "600 K": [-614, -416, -227, -89], "900 K": [-688, -493, -299, -144]}, "seebeck_coefficient_by_axis_microvolt_per_K": {"a": {"300 K": [-582, -385, -202, -73], "600 K": [-689, -491, -297, -126], "900 K": [-734, -541, -344, -156]}, "c": {"300 K": [-591, -396, -221, -78], "600 K": [-703, -505, -310, -129], "900 K": [-744, -549, -351, -159]}}, "conductivity_over_relaxation_time_1e18_per_ohm_m_s": {"300 K": [0.028, 0.28, 2.7, 22], "600 K": [0.023, 0.23, 2.3, 20], "900 K": [0.02, 0.2, 2.0, 18]}, "conductivity_over_relaxation_time_by_axis_1e18_per_ohm_m_s": {"a": {"300 K": [0.034, 0.34, 3.3, 26], "600 K": [0.028, 0.28, 2.8, 23], "900 K": [0.024, 0.24, 2.4, 21]}, "c": {"300 K": [0.015, 0.14, 1.4, 14], "600 K": [0.013, 0.13, 1.3, 12], "900 K": [0.012, 0.12, 1.2, 11]}}, "undoped_seebeck_coefficient_microvolt_per_K": {"900 K": 179}, "undoped_seebeck_coefficient_with_scattering_by_density_of_states_microvolt_per_K": {"900 K": -9}, "undoped_seebeck_coefficient_by_axis_microvolt_per_K": {"a": {"900 K": 228}, "c": {"900 K": -90}}, "undoped_conductivity_over_relaxation_time_1e18_per_ohm_m_s": {"900 K": 0.0018}, "undoped_conductivity_over_relaxation_time_by_axis_1e18_per_ohm_m_s": {"a": {"900 K": 0.0023}, "c": {"900 K": 0.00082}}, "undoped_carriers_of_each_sign_per_cm3": {"900 K": 3.8e+16}, "fermi_level_above_the_conduction_band_bottom_eV": {"300 K": [-0.1, -0.04, 0.02, 0.15], "600 K": [-0.28, -0.16, -0.04, 0.13], "900 K": [-0.48, -0.3, -0.12, 0.1]}, "conductivity_mass_in_electron_masses": {"300 K": [1.0, 1.0, 1.1, 1.3], "600 K": [1.2, 1.2, 1.2, 1.4], "900 K": [1.4, 1.4, 1.4, 1.6]}, "seebeck_mass_in_electron_masses": {"300 K": [2.0, 2.0, 2.2, 2.5], "600 K": [2.3, 2.3, 2.4, 2.4], "900 K": [2.3, 2.3, 2.3, 2.2]}, "highest_power_factor_over_relaxation_time_1e10_W_per_m_K2_s": {"300 K": 14, "600 K": 33, "900 K": 44}, "doping_at_that_power_factor_per_cm3": {"300 K": 4e+20, "600 K": 7e+20, "900 K": 8e+20}, "seebeck_coefficient_at_that_power_factor_microvolt_per_K": {"300 K": -122, "600 K": -156, "900 K": -175}, "gap_of_these_bands_eV": 1.48}, "structure": {"cell": {"a": 6.937, "c": 11.738}, "sites": [["La", "4a", 0, 0, 0.25], ["La", "8h", 0.1783, 0.6783, 0], ["Mo", "4b", 0, 0.5, 0.25], ["N", "4c", 0, 0, 0], ["N", "16l", 0.149, 0.649, 0.3462]], "relaxed_in": "r²SCAN", "starting_structure": "a calculated one from the Open Quantum Materials Database"}, "ground_state": {"method": "r²SCAN", "program": "dft", "energy_above_hull_meV_per_atom": 12, "magnetic_order": "none"}, "notes_on_the_results": {"notes": ["The bands are r²SCAN's, corrected by a fit to HSE06's own levels at 35 k-points. Near the edges the fit misses a point that is left out of it by about 4 meV, on average.", "The bands have a gap of 1.48 eV, against a gap of 0.97 eV in r²SCAN with spin–orbit coupling. HSE06 places f bands only roughly, so these results would be unreliable if the narrow f bands of La lay near a band edge, which this calculation doesn't tell.", "Within 0.3 eV of their bottom, the conduction bands have minima at a point near k = (0, 0, 0.43) (2 valleys) and at the zone-boundary point k = (0.5, 0.5, 0) (2 valleys, 0.06 eV higher). Here k is in the reciprocal axes of the conventional cell. Valleys with a barrier of under 15 meV between them count as one.", "The undoped values hang on the gap, and the coefficient above all on the assumption that electrons and holes have the same relaxation time. At 900 K the two sets disagree even in its sign, so the bands alone don't settle it. At 900 K they hold only for a perfect crystal, since a real one's defects can outnumber so few carriers. At 300 and 600 K the gap is too wide for the sums to give them.", "The remaining notes are on the crystal's structure and ground state.", "At its size, the gap in r²SCAN is typically 20 to 40% too narrow, by our tests, and can be under half the real one."]}, "run_times": {"this_property": ["r²SCAN+SOC single point with band energies, 8 runs (18 atoms, 75 k-points): from 12 s (bands at 21 k-points) to 74 s (bands at 61 k-points) on 16 vCPUs, summing to 4.6 min.", "Gaussian-process model of a hybrid's correction to the bands, 3 runs: 1 to 2 s each on 4 vCPUs (AMD EPYC), summing to 5 s.", "HSE06+SOC single point with band energies, 2 runs (18 atoms, 16 k-points, light settings): 66 s (bands at 12 k-points) and 2.9 min (bands at 18 k-points) on 16 vCPUs.", "BoltzTraP2, band interpolation and Boltzmann transport (18 atoms, 9 bands, 216 irreducible k-points): 5 s on 4 vCPUs (AMD EPYC).", "BoltzTraP2, band interpolation and search for valleys (18 atoms, 9 bands, 216 irreducible k-points): 2 s on 4 vCPUs (AMD EPYC).", "Together these used 2.3 vCPU-hours."]}}